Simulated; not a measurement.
{"formula": "Ba3ZrRu2O9", "space_group": "P6_3/mmc", "property": "core-level shift in X-ray photoemission", "of": {"line": "Ba 3d", "reference": "barium, in space group 229"}, "method": {"name": "r²SCAN without spin–orbit coupling, with a core electron lifted to the Fermi level on one atom in a supercell of 90 atoms, and the valence electrons relaxed (ΔSCF). Our own script subtracts the reference crystal's result", "program": "VASP 6.6.1", "known_error": "Our only tests on magnets were ten lines of Fe, Co, Ni, NiO, Co₃Sn₂S₂, CuBi₂O₄ and VN (to which r²SCAN gives moments), of which divalent Cu's lay 1.5 eV below the measured one, and the others from 0.7 below to 0.4 above, while in ionic oxides without moments most lines were about 1 eV too high."}, "notes": ["The sites of Ba are numbered as the structure lists them, and a value without a site is the mean over its atoms.", "A positive shift is a higher binding energy than the reference's. The initial-state part is from the level's depth in the ground state, and the screening part is positive where the hole is screened less well than in the reference. Satellites, vibrations and surfaces are left out.", "The level's depth is from the crystal's own cell, and the screening part from two runs of the supercell with the same settings, with the hole and without. There the hole's atom is a species of its own, and the others may have softer PAW files.", "The reference was calculated at its measured structure.", "The remaining notes are on the crystal's structure and ground state.", "Without a U, r²SCAN can turn an insulating oxide or halide with moments into a metal.", "r²SCAN can give a metal moments that are too large, or that the real one lacks, and can choose the wrong order."], "caution": "Some of these results are doubtful; see the notes after them.", "values": {"binding_energy_from_the_fermi_level_eV": 779.34, "binding_energy_shift_eV": -1.16, "initial_state_part_eV": -2.55, "screening_part_eV": 1.39, "binding_energy_from_the_fermi_level_by_site_eV": {"Ba1": 779.39, "Ba2": 779.32}, "binding_energy_shift_by_site_eV": {"Ba1": -1.11, "Ba2": -1.18}, "initial_state_part_by_site_eV": {"Ba1": -2.47, "Ba2": -2.58}, "screening_part_by_site_eV": {"Ba1": 1.36, "Ba2": 1.4}, "counted_from": "the Fermi level", "reference_counted_from": "the Fermi level"}, "structure": {"cell": {"a": 5.804, "c": 14.29}, "sites": [["Ba", "2b", 0, 0, 0.25], ["Ba", "4f", "1/3", "2/3", 0.0922], ["Zr", "2a", 0, 0, 0], ["Ru", "4f", "1/3", "2/3", 0.6637], ["O", "6h", 0.5105, 0.021, 0.25], ["O", "12k", 0.1704, 0.3408, 0.5833]], "relaxed_in": "r²SCAN", "starting_structure": "a measured one from the Crystallography Open Database"}, "ground_state": {"method": "r²SCAN", "program": "our DFT code", "energy_above_hull_meV_per_atom": 6, "magnetic_order": "ferromagnetic", "kind_of_order_is_decided_in_this_method": false}, "notes_on_the_results": {"notes": ["The spins were started in the crystal's ferromagnetic order. The reference, barium, is calculated with no moments allowed, so any shift includes what the moments themselves do.", "A magnetic oxide or halide that has no gap here may be a false metal, whose orbitals can rearrange throughout the supercell once the hole lowers the symmetry, and so make the hole too cheap. A cell of 30 atoms gives the same cost within 0.1 eV, which shows no sign of such a rearrangement. It doesn't tell whether the real crystal has a gap.", "The remaining notes are on the crystal's structure and ground state.", "The magnetic order is undecided, since the lowest states are too close to rank with confidence.", "The Ru ions lie on a symmetry axis and, by a rough count from the net moment, may have their d level partly filled. Uniform strains that split it led to no clearly lower state, but no run started from a Jahn–Teller distortion that alternates from ion to ion. So r²SCAN could have missed a gap that needs such a distortion, or an order of the orbitals or charges.", "The ground state leaves out spin–orbit coupling, which is strong on Ru, and can change or remove the moments, and with them the order and any gap."]}, "run_times": {"this_property": ["VASP, r²SCAN ground state with its core levels, 2 runs: 29 s (1 atom, 15×15×15 k-mesh) and 21 min (30 atoms, 324 k-points, spin-polarised) on 16 vCPUs.", "VASP, r²SCAN ΔSCF core-level binding energy from a ground state and a core-hole run, 5 runs: from 5.8 min (27 atoms, 3×3×3 k-mesh) to 69 min (90 atoms, 3×3×3 k-mesh, spin-polarised) on 16 vCPUs, summing to 2.2 h.", "Together these used 40 vCPU-hours.", "Its runs, timed or not, include those on its reference."]}}